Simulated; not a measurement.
{"formula": "Ti6TaIr5", "space_group": "Cmmm", "property": "electric field gradients and quadrupole couplings", "method": {"name": "r²SCAN", "program": "dft", "known_error": "These runs use's own PAW data, which differ from the ground state's."}, "notes": ["The gradients are for atoms at rest. Vzz is the tensor's principal value of largest size. A coupling is the size of eQVzz/h, for the isotope's tabulated quadrupole moment Q (Stone, IAEA, INDC(NDS)-0833, 2021). A site's number counts its element's sites in the structure's order.", "Spin–orbit coupling is left out, which can move the gradients at and beside Ta and Ir. In our tests it moved some heavy elements' by next to nothing, and Bi's in Bi₂Se₃ by over half."], "caution": "Some of these results are doubtful; see the notes after them.", "values": {"sites": {"Ti1": {"Vzz_1e21_V_per_m2": -0.99, "asymmetry": 0.82, "isotope": "49Ti", "quadrupole_coupling_size_MHz": 5.9, "highest_NQR_line_MHz": 1.17}, "Ti2": {"Vzz_1e21_V_per_m2": 0.7, "asymmetry": 0.95, "isotope": "49Ti", "quadrupole_coupling_size_MHz": 4.17, "highest_NQR_line_MHz": 0.806}, "Ta": {"Vzz_1e21_V_per_m2": 10.0, "asymmetry": 0.32, "isotope": "181Ta", "quadrupole_coupling_size_MHz": 768, "highest_NQR_line_MHz": 163}, "Ir1": {"Vzz_1e21_V_per_m2": -20.3, "asymmetry": 0.07, "Vzz_axis": "along c", "isotope": "191Ir", "quadrupole_coupling_size_MHz": 401, "highest_NQR_line_MHz": 200}, "Ir2": {"Vzz_1e21_V_per_m2": 20.6, "asymmetry": 0.02, "Vzz_axis": "along c", "isotope": "191Ir", "quadrupole_coupling_size_MHz": 406, "highest_NQR_line_MHz": 203}, "Ir3": {"Vzz_1e21_V_per_m2": 2.41, "asymmetry": 0.05, "Vzz_axis": "along c", "isotope": "191Ir", "quadrupole_coupling_size_MHz": 47.6, "highest_NQR_line_MHz": 23.8}}}, "structure": {"cell": {"a": 4.326, "b": 12.977, "c": 6.457}, "sites": [["Ti", "4k", 0, 0, 0.2495], ["Ti", "8n", 0, 0.3328, 0.2475], ["Ta", "2b", 0.5, 0, 0], ["Ir", "2c", 0.5, 0, 0.5], ["Ir", "4i", 0, 0.1693, 0], ["Ir", "4j", 0, 0.1669, 0.5]], "relaxed_in": "r²SCAN", "starting_structure": "a calculated one from the Alexandria database"}, "ground_state": {"method": "r²SCAN", "program": "dft", "energy_above_hull_meV_per_atom": 26, "magnetic_order": "none"}, "notes_on_the_results": {"notes": ["At Ir3, a coarser mesh of k-points changes the gradient by 8%.", "By Löwdin's projections in the DFT code, Ir1's d orbitals hold 7.96 electrons, and dxy + dx²−y² − (dxz + dyz)/2 − dz² is −0.01, with z along the axis of Vzz; Ir2's d orbitals hold 7.95 electrons, and dxy + dx²−y² − (dxz + dyz)/2 − dz² is −0.08, with z along the axis of Vzz; Ir3's d orbitals hold 8.04 electrons, and dxy + dx²−y² − (dxz + dyz)/2 − dz² is −0.08, with z along the axis of Vzz. These counts move charge from anions to cations, so they compare only between sites with like neighbours, and to about 0.03 electron. A positive imbalance makes Vzz more positive, but uneven p orbitals, which aren't counted, often outweigh it.", "The gradient at Ir1, Ir2 and Ir3 is less sure than the known error says.", "At Ti1, Ti2 and Ta, a coarser mesh of k-points may change the gradient by up to a quarter, or by 0.04 × 10²¹ V/m² where it is small.", "Where the asymmetry is near 1, Vzz's sign and axis say little."]}, "run_times": {"this_property": ["r²SCAN single point with electric field gradients (12 atoms, 1,050 k-points): 2.6 min on 4 vCPUs (Intel Xeon).", "r²SCAN single point with electric field gradients on a coarser k-mesh as a check (12 atoms, 480 k-points): 56 s on 4 vCPUs (Intel Xeon).", "r²SCAN single point (12 atoms, 480 k-points): 87 s on 4 vCPUs (AMD EPYC).", "Together these used 20 vCPU-minutes."]}}